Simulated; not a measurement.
{"formula": "C10H15CaNO9P2", "space_group": "P-1", "property": "one free layer's structure and bands, and the energy to peel it off the crystal", "method": {"name": "r²SCAN+rVV10, with HSE06 for the gap that is marked so", "program": "dft", "known_error": "In our tests its exfoliation energies lay within the wide scatter of measurements for three crystals and 35% under the one measurement for a fourth, the gaps of 11 monolayers were on average a fifth narrower than tunnelling spectra give on a substrate (which itself narrows them), and the ionisation energies of three dichalcogenides were within 0.15 eV of the usual values on a substrate, so that with the narrow gaps their affinities came out 0.4 to 0.6 eV too large, while wide-gap BN's ionisation energy was 1.5 eV too small. Those tests were all without HSE06."}, "notes": ["Energies are for each Å² that the layer has in the crystal.", "The layers touch through hydrogen atoms and may be held by hydrogen bonds, which hold none of the crystals in our tests.", "Here k is in the reciprocal vectors of the layer's cell.", "The layer's values leave out spin–orbit coupling.", "The shortest contact between the crystal's layers is O–H.", "The layer was relaxed with about 14 Å of vacuum between its images, keeping its symmetry, and wasn't tested for distortions or unstable vibrations. Its cell is converged to about 0.3% by its stress, with any steps made between relaxations in fixed cells.", "The space group and the ground state are the bulk crystal's, as are the sizes of the errors in the later notes, though their warnings about the method hold for the layer too.", "The remaining notes are on the crystal's structure and ground state.", "The gap in r²SCAN+rVV10 is typically 20 to 30% too narrow, by our tests."], "caution": "Some of these results are doubtful; see the notes after them.", "values": {"exfoliation_energy_meV_per_Å2": null, "exfoliation_energy_without_relaxing_the_layer_meV_per_Å2": 48.4, "layer_band_gap_eV": null, "layer_spacing_in_the_crystal_Å": 7.62, "shortest_contact_between_layers_Å": 1.51}, "structure": {"free_layer": {"layer_group_in_its_standard_setting": "p-1", "cell": {"a": 6.83, "b": 13.655, "gamma": 95.16}, "columns": ["element", "x", "y", "height_Å"], "atoms": [["Ca", 0.0061, 0.3634, -1.332], ["Ca", 0.9939, 0.6365, 1.332], ["C", 0.5498, 0.7737, -2.666], ["C", 0.612, 0.956, -2.328], ["C", 0.6828, 0.8633, -2.319], ["C", 0.7377, 0.0391, -2.05], ["C", 0.8796, 0.8546, -2.0], ["C", 0.4126, 0.6056, -1.912], ["C", 0.9358, 0.0307, -1.786], ["C", 0.0052, 0.9378, -1.746], ["C", 0.0737, 0.1215, -1.6], ["C", 0.4505, 0.7469, -0.281], ["C", 0.5495, 0.2531, 0.281], ["C", 0.9263, 0.8785, 1.6], ["C", 0.9948, 0.0622, 1.746], ["C", 0.0642, 0.9693, 1.786], ["C", 0.5874, 0.3944, 1.912], ["C", 0.1204, 0.1454, 2.0], ["C", 0.2623, 0.9609, 2.05], ["C", 0.3171, 0.1367, 2.319], ["C", 0.388, 0.044, 2.328], ["C", 0.4502, 0.2263, 2.666], ["P", 0.1468, 0.6009, -2.208], ["P", 0.5121, 0.3345, -1.14], ["P", 0.4879, 0.6655, 1.14], ["P", 0.8532, 0.3991, 2.208], ["O", 0.8812, 0.3125, -3.578], ["O", 0.121, 0.6772, -3.42], ["O", 0.0916, 0.4991, -2.709], ["O", 0.4863, 0.261, -2.35], ["O", 0.2533, 0.1142, -1.854], ["O", 0.6895, 0.4052, -1.366], ["O", 0.0017, 0.1985, -1.23], ["O", 0.0439, 0.6392, -1.026], ["O", 0.3267, 0.3797, -0.767], ["O", 0.6733, 0.6203, 0.767], ["O", 0.9561, 0.3608, 1.026], ["O", 0.9983, 0.8015, 1.23], ["O", 0.3105, 0.5948, 1.366], ["O", 0.7467, 0.8858, 1.854], ["O", 0.5137, 0.739, 2.35], ["O", 0.9083, 0.5009, 2.709], ["O", 0.879, 0.3228, 3.42], ["O", 0.1187, 0.6875, 3.578], ["N", 0.5257, 0.7013, -1.521], ["N", 0.4743, 0.2987, 1.521], ["H", 0.1227, 0.6438, -4.267], ["H", 0.8727, 0.3782, -3.909], ["H", 0.6088, 0.7331, -3.493], ["H", 0.7461, 0.2876, -3.399], ["H", 0.403, 0.7921, -2.932], ["H", 0.4834, 0.5792, -2.804], ["H", 0.4592, 0.9644, -2.557], ["H", 0.3802, 0.2011, -2.159], ["H", 0.6834, 0.1112, -2.065], ["H", 0.9352, 0.7828, -1.952], ["H", 0.1583, 0.932, -1.505], ["H", 0.6627, 0.6816, -1.249], ["H", 0.4337, 0.5525, -1.119], ["H", 0.298, 0.7616, -0.433], ["H", 0.5413, 0.8158, -0.123], ["H", 0.4587, 0.1842, 0.123], ["H", 0.702, 0.2384, 0.433], ["H", 0.5663, 0.4475, 1.119], ["H", 0.3373, 0.3184, 1.249], ["H", 0.8417, 0.068, 1.505], ["H", 0.0648, 0.2172, 1.952], ["H", 0.3166, 0.8889, 2.065], ["H", 0.6198, 0.7988, 2.159], ["H", 0.5408, 0.0356, 2.557], ["H", 0.5166, 0.4208, 2.804], ["H", 0.597, 0.2079, 2.932], ["H", 0.2539, 0.7124, 3.399], ["H", 0.3912, 0.2669, 3.493], ["H", 0.1273, 0.6218, 3.909], ["H", 0.8773, 0.3562, 4.267]], "relaxed_in": "r²SCAN+rVV10"}, "bulk_crystal": {"cell": {"a": 6.956, "b": 7.912, "c": 13.991, "alpha": 99.38, "beta": 94.17, "gamma": 101.75}, "sites": [["Ca", "2i", 0.0899, 0.248, 0.3842], ["C", "2i", 0.0251, 0.7415, 0.953], ["C", "2i", 0.0265, 0.2061, 0.9539], ["C", "2i", 0.098, 0.7926, 0.1277], ["C", "2i", 0.1132, 0.2718, 0.135], ["C", "2i", 0.2054, 0.6934, 0.9423], ["C", "2i", 0.273, 0.7343, 0.1173], ["C", "2i", 0.3279, 0.6888, 0.0242], ["C", "2i", 0.3962, 0.7092, 0.2041], ["C", "2i", 0.4223, 0.1634, 0.6312], ["C", "2i", 0.43, 0.9726, 0.7586], ["P", "2i", 0.1742, 0.2043, 0.6426], ["P", "2i", 0.427, 0.7691, 0.6722], ["O", "2i", 0.038, 0.0468, 0.6657], ["O", "2i", 0.0586, 0.2764, 0.217], ["O", "2i", 0.1211, 0.2638, 0.5495], ["O", "2i", 0.1839, 0.5604, 0.4194], ["O", "2i", 0.1918, 0.3567, 0.7326], ["O", "2i", 0.2326, 0.7165, 0.6078], ["O", "2i", 0.2976, 0.2838, 0.1177], ["O", "2i", 0.3931, 0.1807, 0.3802], ["O", "2i", 0.4492, 0.6343, 0.7378], ["N", "2i", 0.4646, 0.8731, 0.2809], ["H", "2i", 0.0552, 0.8327, 0.1993], ["H", "2i", 0.0655, 0.6083, 0.4131], ["H", "2i", 0.1654, 0.1662, 0.946], ["H", "2i", 0.2456, 0.6552, 0.8698], ["H", "2i", 0.2875, 0.4713, 0.7292], ["H", "2i", 0.2301, 0.6081, 0.4888], ["H", "2i", 0.2827, 0.9904, 0.7726], ["H", "2i", 0.3134, 0.6122, 0.2418], ["H", "2i", 0.3427, 0.912, 0.3073], ["H", "2i", 0.4086, 0.0498, 0.5732], ["H", "2i", 0.3945, 0.3129, 0.1818], ["H", "2i", 0.4659, 0.6472, 0.0155], ["H", "2i", 0.4715, 0.3332, 0.8172], ["H", "2i", 0.4845, 0.724, 0.3908], ["H", "2i", 0.5152, 0.9708, 0.8269]], "relaxed_in": "r²SCAN+rVV10", "starting_structure": "a measured one from the Crystallography Open Database"}}, "ground_state": {"method": "r²SCAN+rVV10", "program": "dft", "energy_above_hull_meV_per_atom": 156, "magnetic_order": "none"}, "notes_on_the_results": {"notes": ["As the free layer relaxes it breaks or forms bonds (H–O goes from 1.05 to 1.44 Å), so it's no longer the crystal's layer. So the relaxed layer's figures are unreliable, and none is given as a value. Its structure is given as its runs left it.", "The layer changes its shape when it's freed, with atoms moving by up to 1.9 Å.", "In the search for a better stacking of the layers, at least one stacking formed or broke a bond as its atoms relaxed, and is counted as it was before that.", "The layer's gap comes out indirect, with its valence top at k = (0.5, 0) and its conduction bottom at Γ, but by under 0.1 eV, too little for the method to settle.", "In HSE06, by the DFT code, at the same positions and without spin–orbit coupling, the layer's gap is 5.11 eV, direct or nearly so. The crystal's gap in HSE06 is 4.61 eV."]}, "run_times": {"this_property": ["r²SCAN+rVV10 single point, 18 runs (76 atoms): from 19 s (32 k-points) to 34 s (8 k-points, cell with vacuum) on 16 vCPUs, summing to 7.1 min.", "r²SCAN+rVV10 relaxation in a fixed cell, 13 runs (76 atoms): from 53 s (32 k-points, 10 steps) to 3.0 min (8 k-points, cell with vacuum, 23 steps) on 16 vCPUs (AMD EPYC), summing to 23 min.", "r²SCAN+rVV10 single point with band energies, 2 runs (76 atoms, 8 k-points, cell with vacuum): 77 s (bands at 28 k-points) and 1.7 min (bands at 42 k-points) on 16 vCPUs (AMD EPYC).", "HSE06 single point with band energies, 2 runs (76 atoms): 48 s (4 k-points, bands at 2 k-points, cell with vacuum) and 61 s (8 k-points, bands at 1 k-point) on 32 vCPUs.", "Together these used 9.7 vCPU-hours."]}}